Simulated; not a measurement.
{"formula": "CoFeS4", "space_group": "P2_1/c", "property": "plasma frequency and Fermi velocity", "method": {"name": "r²SCAN", "program": "The DFT code and BoltzTraP2 26.3.1", "known_error": "In our tests on 28 metals, its plasma frequencies missed the measured ones by 13% in the median and were mostly too high, most of all in the magnets Fe and FeSn, at 1.7 and 2.6 times the measured."}, "notes": ["BoltzTraP2 interpolated the bands from 2610 irreducible k-points. The sums over the Fermi surface are at 300 K, without spin–orbit coupling. The plasma frequency is Drude's, unscreened. All electrons are taken to have one mean free path λ, which isn't calculated. Correlations that make electrons heavier are left out.", "These are the figures of the magnetic order that is given, and can change much with that order.", "The remaining notes are on the crystal's structure and ground state.", "Without a U, r²SCAN can turn an insulating sulfide or selenide with moments into a metal, as r²SCAN did GaV₄S₈ in our tests, though most such metals had no gap in HSE06 either.", "r²SCAN can give a metal moments that are too large, or that the real one lacks, and can choose the wrong order."], "caution": "Some of these results are doubtful; see the notes after them.", "values": {"plasma_frequency_eV": 1.14, "rms_fermi_velocity_1e5_m_per_s": 1.55, "resistivity_times_mean_free_path_1e-16_ohm_m2": 69.2, "lowest_plasma_frequency_eV": 0.86, "highest_plasma_frequency_eV": 1.47, "resistivity_times_mean_free_path_along_best_axis_1e-16_ohm_m2": 44.4, "resistivity_times_mean_free_path_along_worst_axis_1e-16_ohm_m2": 101, "spin_polarisation_of_current_percent": 100}, "structure": {"cell": {"a": 5.448, "b": 5.474, "c": 5.482, "beta": 90.3}, "sites": [["Co", "2a", 0, 0, 0], ["Fe", "2d", 0.5, 0, 0.5], ["S", "4e", 0.116, 0.1094, 0.6075], ["S", "4e", 0.3912, 0.6156, 0.6153]], "relaxed_in": "r²SCAN", "starting_structure": "a calculated one from the Materials Project"}, "ground_state": {"method": "r²SCAN", "program": "dft", "energy_above_hull_meV_per_atom": 20, "magnetic_order": "ferromagnetic"}, "notes_on_the_results": {"notes": ["The plasma frequency is 1.47 eV along b, 0.99 at 11° from c and 0.86 at 11° from the normal to the bc plane, with a root mean square of 1.14.", "The resistivity times λ is 44.4 × 10⁻¹⁶ Ω m² along b, 91.0 at 11° from [10−1] and 101 at 11° from [101], with a harmonic mean of 69.2.", "The mean plasma frequency is 1.14 eV for the majority spin and 0.00 eV for the minority spin, which add in squares. In these sums the two spins have 0.28 and 0.00 states per eV and atom. With one relaxation time, the current's spin polarisation is 100%, in favour of the majority spin.", "In this method it has few carriers, whose number rests on a slight overlap of the bands, so these figures are only rough."]}, "run_times": {"this_property": ["r²SCAN single point with band energies, 11 runs (12 atoms, 588 k-points, spin-polarised): from 25 s (bands at 134 k-points) to 40 s (bands at 320 k-points) on 16 vCPUs (AMD EPYC), summing to 6.6 min.", "BoltzTraP2, band interpolation and Boltzmann transport, 4 runs (12 atoms, 5 bands): from 2 s (134 irreducible k-points) to 33 s (2,610 irreducible k-points) on 4 vCPUs (AMD EPYC), summing to 43 s.", "Together these used 1.8 vCPU-hours."]}}